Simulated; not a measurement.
{"formula": "AgRu(SO4)2", "space_group": "C2/m", "property": "lattice thermal conductivity", "of": {"temperature_K": 600}, "method": {"name": "the phonons' Boltzmann equation with three-phonon, four-phonon and isotope scattering but none by spins, and wave-like tunnelling between branches, on forces from r²SCAN", "program": "The DFT code, phono3py 4.13 and FourPhonon 1.3, with our own scripts for the force constants", "known_error": "In our tests near 300 K, some in PBEsol, crystals that were too anharmonic for this method or had imaginary modes came out at 0.3 to 4 times the measured value."}, "notes": ["The crystal is taken as perfectly ordered, and any mixing of its elements on one kind of site, as in a solid solution, would usually lower the conductivity, and greatly if their masses differ widely.", "An element's sites are numbered in the order in which the structure lists them.", "Wavevectors q are in the reciprocal axes of the conventional cell.", "The remaining notes are on the crystal's structure and ground state.", "r²SCAN can choose the wrong magnetic order, or give one to a crystal that really has none."], "caution": "Some of these results are doubtful; see the notes after them.", "values": {"conductivity_W_per_m_K": null}, "structure": {"cell": {"a": 8.05, "b": 5.175, "c": 7.312, "beta": 89.38}, "sites": [["Ag", "2a", 0, 0, 0], ["Ru", "2c", 0, 0, 0.5], ["S", "4i", 0.3619, 0, 0.2859], ["O", "4i", 0.252, 0, 0.4476], ["O", "4i", 0.2829, 0, 0.1099], ["O", "8j", 0.0248, 0.2666, 0.7026]], "relaxed_in": "r²SCAN", "starting_structure": "a calculated one, made by putting other elements into a structure from the Materials Project or the Crystallography Open Database and relaxing it with the learned potential PET-OMat"}, "ground_state": {"method": "r²SCAN", "program": "dft", "energy_above_hull_meV_per_atom": 0, "magnetic_order": "antiferromagnetic"}, "notes_on_the_results": {"notes": ["The conductivity isn't settled, since the calculation gives its phonons a mean width of 13.8% of their frequencies, which is too wide for the method, whose limit is 8%. That width may be the method's error, since the crystal has stiff bonds, with phonons up to 1270 cm⁻¹, and where such bonds swing, as in a molecular ion, this method can overstate four-phonon scattering. Without four-phonon scattering, whose calculated rates are unsure once they are so high, the mean width would be 6.0%. The fitted force constants give no imaginary phonon.", "The solution itself came to 1.02 W/(m K), as a mean over directions. That and the figures below may be far off, and count as no values. In our tests, crystals that were too anharmonic mostly came out at 0.4 to 0.9 times their measured conductivities, but CuI at 4 times. The force constants were fitted to the forces in 58 randomly displaced supercells, with Born charges found by perturbation theory with PBEsol+U, on the crystal as relaxed in that, with a U of 3.5 eV on Ru.", "By direction, the solution came to 0.97 W/(m K) along a, 1.46 along b and 0.62 along c, and its principal values are 0.60, 0.99 and 1.46. The lowest lies 13° from the normal to a and b.", "The forces are those of the antiferromagnetic state that was calculated, at 0 K. Its spins then have less symmetry than the crystal, so the fit averages the force constants over their domains, and misses the harmonic forces by 1.3%. Heat that the spins carry is left out, and so is their scattering of phonons. That scattering would lower the lattice's part, above all where the spins are disordered. In our test at 300 K, MnF₂, MnO and MnTe, and NiO and Fe₂O₃ with a U, came out at 0.7 to 1.4 times their measured conductivities, but Cr₂O₃ at 3.4 times.", "The heat capacity is 2.82 MJ/(m³ K). In displacements as large as classical thermal motion's, the cubic forces are 20% of the harmonic ones. The strongest bonds set that figure, which says little of a loosely held atom. Over all the modes, most of which carry little heat, the phonons' widths are on average 13.8% of their frequencies, and would be 6.0% without four-phonon scattering. Four-phonon collisions make 38% of the scattering of those that carry the heat.", "Half of the heat is carried by phonons below 167 cm⁻¹, and nine tenths below 584, in a spectrum that reaches 1270 and whose widest gap runs from 708 to 849. Half is carried by free paths of over 0.60 nm, in modes that hold 8.0% of the heat capacity. Half is carried by phonons that are faster than 2.2 km/s, and half by those that live longer than 0.27 ps. These medians follow whichever modes still carry the heat, so more scattering can raise them. Those figures are of the mean over directions. In the worst one, half of the heat is carried by modes that hold 0.82% of the heat capacity, and the carriers' velocities have a median component that way of 1.3 km/s, and their lifetimes a median of 0.42 ps. In the best, those are 5.8%, 1.9 km/s and 0.26 ps.", "By frequency, in steps of 100 cm⁻¹ from zero, the shares of the heat are 38, 19, 16, 10, 5, 3, 1, 0, 1 and 3%, with 4% above 1000. By branch, counted from the lowest at each wavevector, the first 6 carry 8, 14, 6, 6, 5 and 4%, and the other 30 together 57%.", "These are the 8 modes with the largest shares of the heat on this mesh of 630 wavevectors, each with its number of equivalent wavevectors, its frequency, speed and lifetime, and their joint share: branch 2 at q = (0, 1/9, 0), ×2, 20 cm⁻¹, 2.9 km/s, 7.9 ps, 2.2%; branch 2 at q = (0, 1/9, 1/7), ×4, 25 cm⁻¹, 2.4 km/s, 5.7 ps, 1.9%; branch 2 at q = (1/5, 0, 0), ×2, 22 cm⁻¹, 2.3 km/s, 6.6 ps, 1.4%; branch 1 at q = (0, 1/9, 0), ×2, 16 cm⁻¹, 2.3 km/s, 7.1 ps, 1.3%; branch 2 at q = (0, 0, 1/7), ×2, 16 cm⁻¹, 2.5 km/s, 6.5 ps, 1.2%; branch 2 at q = (1/5, 1/9, 0), ×4, 32 cm⁻¹, 2.4 km/s, 3.1 ps, 1.1%; branch 3 at q = (0, 0, 1/7), ×2, 28 cm⁻¹, 4.4 km/s, 1.9 ps, 1.1%; branch 1 at q = (0, 1/9, 1/7), ×4, 20 cm⁻¹, 2.1 km/s, 3.2 ps, 0.8%. The modes nearest Γ also stand for the longer waves that the mesh misses, so their shares, and those of the lowest frequencies, depend on the mesh. The four-phonon rates are sampled at random, so the lifetime and share of a mode that is scattered mostly that way can be far off.", "It would be 45% higher without four-phonon scattering, the same with one isotope of each element, and 1% lower by relaxation times, which treat every collision as resisting the flow. Tunnelling between modes gives 55% of it, or 0.56 W/(m K), which is left out of the shares of the heat above. Our own correction for the longest sound waves, which phono3py's mesh samples poorly, gives 3% of the conductivity. In grains of 100 nm, whose walls scatter every phonon, it is 1.00 W/(m K), or 98% as much. That includes 0.56 W/(m K) of tunnelling, which was calculated again with the walls' scattering added to the modes' widths. Of the heat in those grains, tunnelling aside, half is carried below 175 cm⁻¹ and nine tenths below 588, and the lowest three branches carry 27%. With tunnelling, the conductivity within such a grain is 0.96 W/(m K) along a, 1.44 along b and 0.61 along c. Tunnelling isn't calculated again for the mean values without four-phonon scattering and with one isotope of each element, but is held at 0.56 W/(m K).", "By the fitted force constants, the lowest optical mode at Γ is 45 cm⁻¹, moving the atoms mostly along b, with 72% of its kinetic energy on Ag and 14% on O; and the lowest mode of the waves that double the cell, at q = (0, 0, 1/2), is 17 cm⁻¹, moving the atoms mostly along b, with 69% of its kinetic energy on Ag and 31% on O (25% on O3). Under 40 cm⁻¹ the fit can be off by tens of cm⁻¹, and can hide a weak instability. A mode can be low because its atoms are heavy, so these shares needn't show which atom is held most loosely.", "At 600 K its phonons are strongly damped. Heat then also shifts their frequencies, which is left out, and can change the value by a third or more. The widths and the four-phonon share may be too high, and the conductivity too low, since the crystal has stiff bonds, with phonons up to 1270 cm⁻¹, and where such bonds swing, as in a molecular ion, this method can overstate four-phonon scattering.", "A separate calculation of its harmonic spectrum, by frozen waves, found no imaginary mode at its own wavevectors.", "The remaining notes are on the crystal's structure and ground state.", "Without a U, the gap in r²SCAN of a compound with moments on an open d shell can be several times too narrow.", "The ground state leaves out spin–orbit coupling, which is strong on Ru, and can change or remove the moments, and with them the order and any gap."]}, "run_times": {"this_property": ["Drawing of randomly displaced supercells: 3 s on 4 vCPUs (AMD EPYC).", "r²SCAN single point, 62 runs (spin-polarised): from 29 s (96 atoms, 4 k-points) to 3.8 min (120 atoms, 2×2×2 k-mesh) on 16 vCPUs (AMD EPYC), summing to 93 min.", "PBEsol+U single point, 4 runs (24 atoms, spin-polarised): from 13 s (18 k-points, light settings) to 26 s (32 k-points) on 4 vCPUs (AMD EPYC), summing to 72 s.", "PBEsol+U single point (24 atoms, 144 k-points, spin-polarised): 23 s on 16 vCPUs (AMD EPYC).", "PBEsol+U search for the lowest filling of the orbitals, 2 runs (24 atoms, 8 k-points, spin-polarised, light settings): 16 to 48 s each on 4 vCPUs (AMD EPYC).", "PBEsol+U relaxation (24 atoms, 32 k-points, spin-polarised, 8 steps): 20 s on 16 vCPUs (AMD EPYC).", "PBEsol+U single point with band energies, 2 runs (24 atoms, 144 k-points, spin-polarised): 38 s (bands at 68 k-points) and 51 s (bands at 135 k-points) on 16 vCPUs (AMD EPYC).", "PBEsol+U DFPT permittivity and Born charges with their ground state (24 atoms, 60 k-points, further k-points of its own for the field's response, spin-polarised): 95 s on 16 vCPUs (AMD EPYC).", "phono3py and FourPhonon, phonon Boltzmann transport with three-phonon scattering and randomly sampled four-phonon processes, after a fit of force constants to given forces (12 atoms, 630 three-phonon q-points): 6.8 min on 16 vCPUs (AMD EPYC).", "Together these used 28 vCPU-hours."]}}